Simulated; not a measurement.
{"formula": "CrNi3Pd4", "space_group": "C2/m", "property": "magnetic ground state among collinear orders", "method": {"name": "r²SCAN", "program": "dft", "known_error": "On metals of V to Ni other than oxides and halides in our tests, it told rightly whether a magnet has a net moment or is an antiferromagnet in 82 of 96, made strong magnets' net moments 14% too large on average, and gave moments to 13 of 22 that have no magnetic order. Its competing phases and elements may have used any of our builds. Put on one zero, their energies agreed within 0.13 meV per atom in nine of ten, but about one magnetic run in fifty ended in another state."}, "notes": ["The moments are spins alone, and a site's is that within a sphere whose radius is about 0.4 of its atom's shortest bond.", "A label such as Ni1 counts that element's sites, in the structure's order.", "Moments that are too large can reverse the polarisation's sign, as they do in iron.", "r²SCAN puts the magnetic metals Cr, Fe and Co too low in energy beside many of their compounds, so one that has been made can seem unstable, most of all where that element is among its competing phases.", "In our tests r²SCAN made most magnetic metals' net moments too large, a few by over half. A weak moment can be several times too large, and even a large one may not be real."], "caution": "Some of these results are doubtful; see the notes after them.", "structure": {"cell": {"a": 8.215, "b": 3.83, "c": 7.662, "beta": 117.83}, "sites": [["Cr", "2a", 0, 0, 0], ["Ni", "2c", 0, 0, 0.5], ["Ni", "4i", 0.4994, 0, 0.2552], ["Pd", "4i", 0.2503, 0, 0.8734], ["Pd", "4i", 0.2509, 0, 0.3787]], "relaxed_in": "r²SCAN", "starting_structure": "a calculated one from the Alexandria database"}, "values": {"magnetic_order": "ferrimagnetic", "kind_of_order_is_decided_in_this_method": true, "net_moment_μB_per_formula_unit": 3.29, "magnetisation_T": 0.36, "site_moments_μB": {"Cr": [3.11, -3.23], "Ni1": 0.95, "Ni2": [0.95, 0.88], "Pd1": 0.16, "Pd2": [0.28, 0.24]}, "spin_polarisation_at_fermi_level_percent": -50, "list_of_orders": [{"order": "the ground state's order (spins opposed in none of the Cr–Cr pairs at 3.84 Å, all at 4.54 Å and half at 7.07 Å)", "energy_meV_per_magnetic_atom": -26}, {"order": "parallel spins on Cr with Ni1 and Ni2 opposed", "energy_meV_per_magnetic_atom": -17.2}, {"order": "spins opposed in all of the Cr–Cr pairs at 3.84 Å, half at 4.54 Å and half at 7.07 Å", "energy_meV_per_magnetic_atom": -1.8}, {"order": "parallel spins", "energy_meV_per_magnetic_atom": 0}]}, "ground_state": {"method": "r²SCAN", "program": "dft", "energy_above_hull_meV_per_atom": 85}, "notes_on_the_results": {"notes": ["By their coarse meshes of k-points, the list's energies can be several meV off.", "The polarisation is averaged over about 0.1 eV, and is negative since it favours the minority spin.", "Spins are parallel out to 2.68 Å, and opposed in half of the Cr–Ni2 pairs at 2.74 Å and in half at 3.63 Å.", "This is the lowest state found from seven collinear starts. The list's distances and energies, per Cr or Ni atom, are from rougher runs with fewer k-points, on the structure relaxed from parallel spins. With the two compared states relaxed and with the full k-points, this state lies 7.4 meV per Cr or Ni atom below the state whose large Cr spins are parallel. The list leaves out further states.", "In its magnetic order, a distortion shifts atoms by up to 0.03 Å, which is averaged out in the structure that is given."]}}